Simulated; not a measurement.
{"formula": "Fe6CoNi", "space_group": "R-3m", "property": "magnetocrystalline anisotropy and orbital moments", "method": {"name": "r²SCAN with spin–orbit coupling, in the projected form, by second variation, summed by tetrahedra", "program": "dft", "known_error": "On 20 ferromagnetic metals in our tests, given their measured structures and orders, it had the measured easy direction for 16 and the anisotropy constant within a factor of two for 10, but another order can reverse its sign. r²SCAN has no unique form for spins that can tilt. On 60 random magnets with small cells, in the DFT code but with smearing, older PAW data and coarser k-meshes, the spin–orbit part in its multicollinear form, which we trust less, differed from the projected form's by a median of 21%, and had the other sign for 6. In the projected form, second variation came within 10% of self-consistent runs for 56 of the 58 of those that had both."}, "notes": ["The anisotropy is for 0 K, and includes the dipolar energy. We haven't tested the orbital moments against measurements.", "An element's sites are numbered as they come in the structure.", "The remaining notes are on the crystal's structure and ground state.", "r²SCAN puts the magnetic metals Cr, Fe and Co too low in energy beside many of their compounds, so one that has been made can seem unstable, most of all where that element is among its competing phases.", "r²SCAN can give a metal moments that are too large, or that the real one lacks, and can choose the wrong order."], "values": {"anisotropy_constant_MJ_per_m3": -0.047, "anisotropy_energy_meV_per_magnetic_atom": -0.0034, "easy_plane_at_right_angles_to": "c", "direction_is_clear_of_the_k_point_error": true, "field_that_turns_it_out_of_the_plane_T": 0.049, "spin_magnetisation_T": 2.41, "orbital_moments_μB": {"spins along c": {"Fe1": 0.049, "Fe2": 0.043, "Fe3": 0.052, "Co": 0.072, "Ni": 0.069}, "spins along a": {"Fe1": 0.052, "Fe2": 0.043, "Fe3": 0.05, "Co": 0.073, "Ni": 0.069}}}, "structure": {"cell": {"a": 4.02, "c": 19.723}, "sites": [["Fe", "6c", 0, 0, 0.124], ["Fe", "6c", 0, 0, 0.249], ["Fe", "6c", 0, 0, 0.374], ["Co", "3a", 0, 0, 0], ["Ni", "3b", 0, 0, 0.5]], "relaxed_in": "r²SCAN", "starting_structure": "a calculated one from the Alexandria database"}, "ground_state": {"method": "r²SCAN", "program": "dft", "energy_above_hull_meV_per_atom": 12, "magnetic_order": "ferromagnetic"}, "notes_on_the_results": {"notes": ["Spin–orbit coupling is added to the collinear state by second variation. In r²SCAN the spin moments within atomic spheres are Fe1 2.98, Fe2 2.55, Fe3 2.97, Co 1.94, Ni 1.08 μB. The magnetic atoms are taken to be those of Fe1, Fe2, Fe3, Co and Ni.", "The spins lie in the plane at right angles to c. Along c they cost 0.0034 meV per magnetic atom more, so K = −0.047 MJ/m³, to within about 0.011 from the k-points and how they are summed.", "In meV per magnetic atom, the energy along a less that along c is made of −0.0035 from spin–orbit coupling in second variation with smearing, +0.0004 from removing the smearing and −0.0002 from the dipolar fields between the atoms (without a sample's shape). Half the change in each element's spin–orbit energy is Fe −0.0005, Co +0.0013, Ni −0.0043. That splits what two elements cause together equally between them, and would add up to the first part if second order were exact.", "Orbital moments are means over a site's atoms, projected on orthogonalised (Löwdin) atomic orbitals, in second variation, and positive where parallel to the atom's spin.", "As a magnet it has no easy axis, and so no magnetic hardness.", "The dipolar part is summed over the spin density of the run without spin–orbit coupling. It leaves out each atom's field on itself, taking an atom to be all the points that lie nearest to it.", "In its projected form, r²SCAN sees the spin density only along the direction that is being tested, so a tilt of the spins away from that direction has no exchange field.", "The finest k-mesh has 4,000 points. The directions' energies are summed on it by tetrahedra, which have no smearing but converge more slowly with the k-mesh. The density, the spin and orbital moments and the elements' shares have a Gaussian smearing of 0.1 eV. The PAW data and the cutoff, of 561 eV, are the defaults of the DFT code."]}, "run_times": {"this_property": ["r²SCAN single point (8 atoms, 500 k-points, spin-polarised): 44 s on 4 vCPUs (Intel Xeon).", "NumPy and SciPy, dipolar sum over the spin density: 8 s on 4 vCPUs (Intel Xeon).", "r²SCAN single point with force-theorem magnetic anisotropy, continued from the converged state (8 atoms, 500 k-points, 4,000-point k-mesh for the non-self-consistent bands, spin-polarised): 6.7 min on 4 vCPUs (Intel Xeon).", "Together these used 30 vCPU-minutes."]}}